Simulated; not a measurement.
{"material": "amorphous Y₀.₆Hf₀.₄O₁.₇ on monolayer MoS₂", "family": "amorphous insulators on monolayer channels", "design": {"channel": "MoS2", "host": "Y", "guest": "Hf", "share": 0.4, "nitrogen": 0}, "what": "one periodic stack of amorphous Y₀.₆Hf₀.₄O₁.₇ and monolayer MoS₂, with two interfaces", "formula": "Hf16Mo12Y24H8O72S24", "method": "A stack is periodic, with one perfect trigonal prismatic sheet of 12 formula units between the two faces of a film of the insulator. The film was melted and quenched alone by the learned potential PET-MAD, with every mass set to 25 u, and four hydrogens on each face, which extra anions balance (two H₂O in an oxide). Restraints kept it within 21 Å, the anions apart, and each hydrogen on an anion near its face. That potential, with D3's dispersion, laid the sheet on the film and set the stack's height. Then r²SCAN+rVV10 relaxed its atoms for up to about eight steps at Γ, and r²SCAN at one other k-point lined up the sheet and the film's middle by the potentials at their atoms. The insulator's edges are medians over 6 cells of the glass alone, which PET-MAD quenched and r²SCAN relaxed. They are from PBE0 with 1/ε∞ of exact exchange, in one snapshot of PET-MAD's zero-point and 300 K vibrations. The sheet is cut from the 2H crystal, as r²SCAN+rVV10 relaxes that. Its edges are the free sheet's in HSE06, each moved as spin–orbit coupling moves r²SCAN's. The code is our DFT code, but for the crystal, the spin–orbit shifts and the glass's ε∞, which are VASP's.", "check_against_measurements": {"summary": "This method failed its check, against 20 barriers for holes by photoemission on MoS₂ and WS₂ of one or more layers. A change of insulator was 1.31 eV off (root mean square), where 0.5 was allowed and predicting no change gives 1.28. The values were 1.0 eV off, and the worst, one each of TiO₂ and ZnO, 2.5 eV. Three changes of channel on silica were 0.95 eV off, against 0.57. Six conduction edges by internal photoemission were from 0.4 eV too low to 1.4 eV too high. These figures are from before hydrogen was tethered to the anions in the melt. The channel's gap, which the barrier for electrons subtracts, is unchecked, as are the density, the permittivity and the bonds.", "properties": {}}, "caveats": ["The barriers rest on the dipoles of the film's faces, which the potential and the assumed amount of hydrogen set, and the standard errors leave that out. The potential feels no long-range field, and nothing keeps a film unpolarised. So a stack's barriers are for the film's middle, between faces whose own can differ by 2 eV. An insulator that is grown on a sheet may meet it quite differently, and its screening of the sheet's gap isn't included.", "A stack has a gap if r²SCAN gives it over 0.3 eV at its one k-point. The others are averaged in, and the mean is unsound if they are the majority.", "By our own rule, a cell is partly crystallised if its cations' strongest Bragg peak is over half a perfect crystal's. Glassy ones have 0.15 to 0.4 of it, and some lie between.", "The hybrid's gaps of these glasses can miss those of real films by about 2 eV either way. Silica's is 9.9 eV against a measured 8.9 (Afanas'ev and Stesmans, 2000).", "The quick quench leaves defects in some films, such as molecules of water, or silicon with under four anions."], "this_stack": {"electron_barrier_ev": 3.422, "hole_barrier_ev": 0.486, "r2scan_gap_at_one_k_point_ev": 1.373}, "mean_of_all_stacks": {"electron_barrier_ev": 3.19, "hole_barrier_ev": 0.718, "percent_with_a_gap": 100.0}, "partly_crystallised": false, "strongest_bragg_peak_of_the_cations": 0.387, "closest_pair_across_without_hydrogen": {"atoms": "S–Y", "angstrom": 2.93}, "hydrogens_on_no_anion": 0, "oxygens_with_two_or_more_hydrogens": 0, "quench_ps": 15.0, "structure_from_learned_potential": {"lattice_angstrom": [[11.0, 0.0, 0.0], [-5.5, 9.526, 0.0], [0.0, 0.0, 22.696]], "sites_fractional": [["Mo", 0.15, 0.6566, 0.0609], ["S", 0.8186, 0.3217, 0.9907], ["S", 0.8163, 0.3254, 0.1284], ["Mo", 0.3197, 0.9914, 0.06], ["S", 0.9855, 0.6571, 0.9904], ["S", 0.9796, 0.6533, 0.1268], ["Mo", 0.151, 0.1609, 0.0611], ["S", 0.818, 0.8257, 0.9908], ["S", 0.8174, 0.8232, 0.1286], ["Mo", 0.3192, 0.4898, 0.0612], ["S", 0.9846, 0.1583, 0.9925], ["S", 0.9837, 0.1576, 0.1301], ["Mo", 0.4846, 0.8232, 0.0605], ["S", 0.1514, 0.489, 0.9947], ["S", 0.1514, 0.4911, 0.1299], ["Mo", 0.4825, 0.3217, 0.0586], ["S", 0.1514, 0.994, 0.9931], ["S", 0.1502, 0.9906, 0.1263], ["Mo", 0.651, 0.6574, 0.059], ["S", 0.3157, 0.3238, 0.9916], ["S", 0.3199, 0.3244, 0.1294], ["Mo", 0.8186, 0.9913, 0.0606], ["S", 0.4834, 0.6566, 0.992], ["S", 0.4856, 0.6569, 0.1288], ["Mo", 0.6511, 0.1573, 0.0598], ["S", 0.3168, 0.8232, 0.9924], ["S", 0.3172, 0.8241, 0.1295], ["Mo", 0.8166, 0.4885, 0.0573], ["S", 0.4848, 0.1559, 0.9903], ["S", 0.4847, 0.1581, 0.1284], ["Mo", 0.9817, 0.8219, 0.0593], ["S", 0.6489, 0.4897, 0.9893], ["S", 0.651, 0.4884, 0.125], ["Mo", 0.9831, 0.3225, 0.0615], ["S", 0.6515, 0.9898, 0.9918], ["S", 0.6514, 0.991, 0.1284], ["Y", 0.7886, 0.3748, 0.4017], ["O", 0.1264, 0.2976, 0.369], ["O", 0.4194, 0.1925, 0.6323], ["O", 0.6465, 0.6854, 0.3765], ["O", 0.944, 0.4497, 0.4848], ["O", 0.7533, 0.9805, 0.5759], ["O", 0.7245, 0.6095, 0.7305], ["O", 0.6561, 0.5353, 0.2566], ["Y", 0.4424, 0.8386, 0.3142], ["O", 0.4872, 0.4815, 0.6406], ["Hf", 0.4221, 0.0062, 0.4451], ["O", 0.9705, 0.7121, 0.4665], ["Y", 0.5851, 0.9182, 0.8092], ["O", 0.4029, 0.1429, 0.5107], ["O", 0.4551, 0.955, 0.6087], ["Y", 0.8625, 0.7805, 0.4053], ["O", 0.0504, 0.96, 0.571], ["O", 0.8481, 0.1084, 0.6856], ["Y", 0.0139, 0.7919, 0.6289], ["Y", 0.2498, 0.7778, 0.8418], ["Hf", 0.8455, 0.5373, 0.5261], ["O", 0.2361, 0.5741, 0.6431], ["Y", 0.4763, 0.1982, 0.3195], ["O", 0.9135, 0.7965, 0.803], ["O", 0.8109, 0.9755, 0.7957], ["Hf", 0.1178, 0.59, 0.7098], ["O", 0.53, 0.3191, 0.7391], ["O", 0.0319, 0.7172, 0.2521], ["O", 0.9107, 0.5478, 0.6951], ["O", 0.6979, 0.3639, 0.5717], ["O", 0.0957, 0.2311, 0.818], ["Hf", 0.1125, 0.1034, 0.3582], ["O", 0.3797, 0.5015, 0.8629], ["O", 0.7233, 0.8476, 0.4768], ["O", 0.5851, 0.7163, 0.7795], ["Hf", 0.2191, 0.446, 0.8104], ["O", 0.6737, 0.8045, 0.6651], ["O", 0.3439, 0.9711, 0.288], ["Y", 0.1538, 0.9426, 0.2494], ["O", 0.3497, 0.4339, 0.7455], ["O", 0.5147, 0.5561, 0.5068], ["O", 0.1969, 0.2735, 0.6286], ["O", 0.2845, 0.108, 0.4075], ["Hf", 0.0976, 0.7133, 0.3381], ["O", 0.2414, 0.5707, 0.5034], ["O", 0.4609, 0.7154, 0.5872], ["O", 0.2612, 0.1728, 0.2816], ["O", 0.7067, 0.1548, 0.8188], ["O", 0.8016, 0.6423, 0.592], ["Y", 0.3905, 0.0122, 0.6997], ["Hf", 0.8738, 0.6063, 0.7815], ["Y", 0.5587, 0.2249, 0.8207], ["O", 0.9703, 0.1776, 0.5222], ["Y", 0.0789, 0.3521, 0.4577], ["O", 0.8456, 0.196, 0.4136], ["Hf", 0.296, 0.7535, 0.5886], ["Y", 0.8554, 0.1746, 0.314], ["O", 0.7104, 0.3035, 0.3074], ["O", 0.64, 0.171, 0.658], ["Y", 0.504, 0.7045, 0.4418], ["O", 0.5168, 0.8946, 0.7151], ["O", 0.15, 0.9025, 0.8735], ["O", 0.6444, 0.0233, 0.2761], ["O", 0.4409, 0.7821, 0.8778], ["Y", 0.1667, 0.0834, 0.4969], ["Y", 0.8473, 0.4952, 0.2598], ["O", 0.9946, 0.0132, 0.43], ["O", 0.9588, 0.0563, 0.3007], ["O", 0.2897, 0.6443, 0.7653], ["O", 0.719, 0.4633, 0.833], ["O", 0.0495, 0.4082, 0.7487], ["O", 0.3611, 0.2262, 0.85], ["Y", 0.6763, 0.4398, 0.6613], ["O", 0.243, 0.8234, 0.4029], ["O", 0.0975, 0.5451, 0.3921], ["O", 0.3798, 0.6067, 0.3633], ["O", 0.6131, 0.0805, 0.5056], ["Hf", 0.6571, 0.9948, 0.6504], ["Hf", 0.3418, 0.2859, 0.6855], ["O", 0.4844, 0.3866, 0.3581], ["Y", 0.6685, 0.7386, 0.5695], ["Hf", 0.1374, 0.6721, 0.4706], ["O", 0.0596, 0.8871, 0.3396], ["O", 0.2584, 0.311, 0.4913], ["O", 0.8865, 0.5836, 0.3496], ["Y", 0.4519, 0.6535, 0.6963], ["O", 0.549, 0.7368, 0.2636], ["O", 0.2459, 0.0984, 0.7294], ["O", 0.9882, 0.3911, 0.2811], ["Hf", 0.1868, 0.4776, 0.3165], ["Y", 0.8957, 0.1966, 0.7743], ["O", 0.0732, 0.6651, 0.5631], ["O", 0.96, 0.9189, 0.6863], ["O", 0.1267, 0.5369, 0.8643], ["Y", 0.5375, 0.5033, 0.8058], ["Y", 0.328, 0.4678, 0.5678], ["O", 0.5207, 0.9085, 0.4068], ["Hf", 0.5105, 0.5552, 0.3133], ["Y", 0.1333, 0.0519, 0.8097], ["Hf", 0.543, 0.1596, 0.5743], ["O", 0.5568, 0.1969, 0.4071], ["Y", 0.9845, 0.0926, 0.618], ["Hf", 0.779, 0.0526, 0.4866], ["O", 0.3194, 0.4405, 0.2711], ["O", 0.2129, 0.8038, 0.6637], ["O", 0.4113, 0.9887, 0.8001], ["Hf", 0.7923, 0.8269, 0.7405], ["Y", 0.4727, 0.3486, 0.4527], ["O", 0.7079, 0.4758, 0.4602], ["O", 0.3096, 0.8484, 0.5089], ["O", 0.2301, 0.672, 0.2907], ["O", 0.0843, 0.6952, 0.7775], ["H", 0.2741, 0.2672, 0.271], ["H", 0.6538, 0.5741, 0.2187], ["H", 0.6336, 0.034, 0.2346], ["H", 0.6427, 0.8109, 0.2551], ["H", 0.1146, 0.5073, 0.9049], ["H", 0.4291, 0.6872, 0.878], ["H", 0.0519, 0.8381, 0.8815], ["H", 0.3435, 0.267, 0.8843]]}, "structure_after_r2scan": {"lattice_angstrom": [[11.0, 0.0, 0.0], [-5.5, 9.526, 0.0], [0.0, 0.0, 22.696]], "sites_fractional": [["Mo", 0.0713, 0.6252, 0.064], ["S", 0.7379, 0.2892, 0.9951], ["S", 0.7378, 0.2933, 0.1334], ["Mo", 0.2382, 0.9578, 0.0631], ["S", 0.9053, 0.6248, 0.994], ["S", 0.9017, 0.6218, 0.1315], ["Mo", 0.0715, 0.1267, 0.0643], ["S", 0.7379, 0.7923, 0.9946], ["S", 0.7373, 0.7895, 0.1325], ["Mo", 0.2394, 0.4588, 0.0646], ["S", 0.9045, 0.1255, 0.9956], ["S", 0.9051, 0.1254, 0.134], ["Mo", 0.4059, 0.7915, 0.0642], ["S", 0.0704, 0.4564, 0.9972], ["S", 0.0725, 0.4596, 0.1336], ["Mo", 0.4032, 0.2904, 0.0624], ["S", 0.0706, 0.9593, 0.9954], ["S", 0.0699, 0.9579, 0.1316], ["Mo", 0.5703, 0.6243, 0.0631], ["S", 0.2366, 0.2921, 0.9944], ["S", 0.2397, 0.2922, 0.1329], ["Mo", 0.7387, 0.9585, 0.0647], ["S", 0.4038, 0.6247, 0.9951], ["S", 0.4061, 0.6248, 0.1335], ["Mo", 0.5713, 0.1241, 0.0648], ["S", 0.2393, 0.7909, 0.9948], ["S", 0.2386, 0.7916, 0.1326], ["Mo", 0.7367, 0.4572, 0.0623], ["S", 0.4056, 0.1231, 0.9945], ["S", 0.4035, 0.1252, 0.1325], ["Mo", 0.9033, 0.79, 0.0634], ["S", 0.5701, 0.4577, 0.9932], ["S", 0.5686, 0.4557, 0.1307], ["Mo", 0.9043, 0.2909, 0.0651], ["S", 0.5728, 0.9591, 0.9959], ["S", 0.5717, 0.9575, 0.1336], ["Y", 0.8115, 0.3805, 0.4009], ["O", 0.1432, 0.2965, 0.3648], ["O", 0.4438, 0.2057, 0.6311], ["O", 0.6659, 0.6928, 0.3749], ["O", 0.9668, 0.4552, 0.4838], ["O", 0.7747, 0.9895, 0.5752], ["O", 0.7465, 0.6187, 0.7273], ["O", 0.6858, 0.5517, 0.2548], ["Y", 0.4676, 0.8434, 0.315], ["O", 0.5107, 0.4948, 0.6393], ["Hf", 0.4477, 0.0122, 0.4446], ["O", 0.0028, 0.7214, 0.4629], ["Y", 0.6046, 0.9277, 0.8071], ["O", 0.4206, 0.1459, 0.5093], ["O", 0.4769, 0.9667, 0.6081], ["Y", 0.8803, 0.7764, 0.4037], ["O", 0.0782, 0.9691, 0.5702], ["O", 0.8741, 0.1213, 0.6841], ["Y", 0.035, 0.7988, 0.6285], ["Y", 0.2686, 0.7938, 0.8416], ["Hf", 0.8728, 0.5487, 0.5236], ["O", 0.2576, 0.5849, 0.6433], ["Y", 0.4928, 0.2039, 0.3232], ["O", 0.9186, 0.7914, 0.8061], ["O", 0.8279, 0.9842, 0.7945], ["Hf", 0.1417, 0.602, 0.7102], ["O", 0.5545, 0.3325, 0.7372], ["O", 0.0554, 0.7168, 0.2482], ["O", 0.9367, 0.5605, 0.6922], ["O", 0.7163, 0.3741, 0.5663], ["O", 0.1243, 0.2473, 0.8195], ["Hf", 0.1341, 0.1011, 0.354], ["O", 0.4034, 0.4973, 0.8641], ["O", 0.7448, 0.8511, 0.4768], ["O", 0.6058, 0.7275, 0.7784], ["Hf", 0.2462, 0.4622, 0.8104], ["O", 0.6942, 0.8168, 0.6652], ["O", 0.3866, 0.9843, 0.2825], ["Y", 0.1919, 0.9424, 0.2442], ["O", 0.3734, 0.4476, 0.745], ["O", 0.5376, 0.5627, 0.5064], ["O", 0.2189, 0.2844, 0.6272], ["O", 0.3116, 0.112, 0.4028], ["Hf", 0.1202, 0.7148, 0.3363], ["O", 0.2631, 0.5714, 0.4994], ["O", 0.4797, 0.7225, 0.5853], ["O", 0.2825, 0.1723, 0.277], ["O", 0.7283, 0.1641, 0.8145], ["O", 0.8254, 0.6509, 0.5898], ["Y", 0.4119, 0.0257, 0.6979], ["Hf", 0.8928, 0.6117, 0.779], ["Y", 0.5859, 0.2394, 0.8174], ["O", 0.9942, 0.1756, 0.5185], ["Y", 0.0999, 0.3539, 0.4552], ["O", 0.8678, 0.2011, 0.4137], ["Hf", 0.3191, 0.7655, 0.5886], ["Y", 0.8832, 0.1782, 0.3148], ["O", 0.7256, 0.3056, 0.306], ["O", 0.6668, 0.1868, 0.6549], ["Y", 0.5244, 0.7093, 0.4417], ["O", 0.538, 0.91, 0.7142], ["O", 0.1578, 0.9095, 0.8724], ["O", 0.6747, 0.0253, 0.2763], ["O", 0.4633, 0.8032, 0.8809], ["Y", 0.1867, 0.0877, 0.494], ["Y", 0.8661, 0.498, 0.2594], ["O", 0.0186, 0.0089, 0.4255], ["O", 0.9752, 0.0522, 0.2998], ["O", 0.3149, 0.6602, 0.7663], ["O", 0.7415, 0.4704, 0.8313], ["O", 0.0734, 0.4224, 0.752], ["O", 0.4005, 0.2549, 0.8558], ["Y", 0.6997, 0.4485, 0.658], ["O", 0.2735, 0.8264, 0.3988], ["O", 0.118, 0.5468, 0.3898], ["O", 0.4005, 0.6118, 0.3617], ["O", 0.6344, 0.0874, 0.5051], ["Hf", 0.6822, 0.0088, 0.65], ["Hf", 0.3667, 0.3011, 0.683], ["O", 0.5052, 0.3958, 0.3582], ["Y", 0.689, 0.7451, 0.57], ["Hf", 0.1649, 0.6775, 0.4682], ["O", 0.0958, 0.8934, 0.3334], ["O", 0.2818, 0.3165, 0.4889], ["O", 0.9078, 0.5894, 0.3477], ["Y", 0.4735, 0.6662, 0.6949], ["O", 0.5718, 0.7424, 0.2603], ["O", 0.2718, 0.117, 0.7294], ["O", 0.0084, 0.3965, 0.2797], ["Hf", 0.2089, 0.4816, 0.3145], ["Y", 0.9216, 0.2049, 0.7735], ["O", 0.1002, 0.6759, 0.5609], ["O", 0.9791, 0.9247, 0.6844], ["O", 0.1684, 0.5587, 0.8689], ["Y", 0.5664, 0.5184, 0.8026], ["Y", 0.3483, 0.4759, 0.5657], ["O", 0.5505, 0.9178, 0.407], ["Hf", 0.5317, 0.5612, 0.3119], ["Y", 0.1934, 0.0931, 0.8158], ["Hf", 0.5649, 0.1694, 0.5723], ["O", 0.5837, 0.2103, 0.4099], ["Y", 0.0081, 0.0999, 0.6159], ["Hf", 0.7977, 0.0549, 0.4858], ["O", 0.3415, 0.4461, 0.2681], ["O", 0.235, 0.8143, 0.6643], ["O", 0.4267, 0.0042, 0.8004], ["Hf", 0.8157, 0.8368, 0.7404], ["Y", 0.5001, 0.3592, 0.454], ["O", 0.7395, 0.4981, 0.4562], ["O", 0.338, 0.852, 0.5064], ["O", 0.2547, 0.6781, 0.2884], ["O", 0.1025, 0.7022, 0.7789], ["H", 0.2942, 0.2658, 0.2669], ["H", 0.703, 0.6212, 0.225], ["H", 0.6415, 0.0777, 0.254], ["H", 0.6637, 0.8233, 0.2548], ["H", 0.1518, 0.5248, 0.9088], ["H", 0.4528, 0.7099, 0.8838], ["H", 0.0576, 0.8506, 0.8627], ["H", 0.3883, 0.3315, 0.8725]]}, "definitions": "The barrier for holes is the channel's valence edge less the insulator's, and that for electrons is the insulator's conduction edge less the channel's. By our own rule, the glass's valence edge passes over one filled level for every 20 anions, which in oxides usually puts it 0.2 to 0.7 eV under the highest, and with nitrogen can put it further. Its conduction edge passes over up to as many empty levels that are spread over fewer than ten atoms.", "run_times": ["r²SCAN and HSE06 on the channel in our DFT code, 2 runs (3 to 12 atoms): 8 to 30 s each on 16 vCPUs (AMD EPYC, Intel Xeon).", "melt, quench and vibrations of the glass with PET-MAD, 6 runs (100 atoms): 817 to 2,435 s each on 4 vCPUs (AMD EPYC, Intel Xeon).", "r²SCAN relaxation of the glass in our DFT code, 6 runs (100 atoms): 162 to 617 s each on 16 vCPUs (AMD EPYC, Intel Xeon).", "levels of the glass in our DFT code, once with HSE06 and twice with dielectric-dependent PBE0, 6 runs (100 atoms): 438 to 1,400 s each on 16 vCPUs (AMD EPYC, Intel Xeon).", "melt and quench of the film with PET-MAD, 16 runs (120 atoms): 1,309 to 3,450 s each on 4 vCPUs (AMD EPYC).", "relaxation of the sheet on the film with PET-MAD and D3, 16 runs (156 atoms): 370 to 601 s each on 4 vCPUs (AMD EPYC).", "r²SCAN+rVV10 relaxation of the stack in our DFT code, 16 runs (156 atoms): 68 to 135 s each on 16 vCPUs (AMD EPYC, Intel Xeon)."]}